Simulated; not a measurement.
{"fragment": "Si", "formula": "Si", "face": "ZrSi₂(021)", "about": "Part of a network of reactions for the thermal atomic layer deposition of ZrSi2 on itself. The slab was cut from the crystal at rev-vdW-DF2's lattice (a = 3.698, b = 14.789, c = 3.674 Å), and is 8.9 Å thick, with its lowest 56% of atoms held and Si outermost. In rev-vdW-DF2 it had the lowest surface energy, by only 2.8%, of 36 endings of 9 low-index faces that aren't polar, each in its smallest cell, at chemical potentials midway between those of the film's equilibria with its two neighbouring solids. In rev-vdW-DF2's tests of this slab with Cl, CO and an adatom, a finer k-mesh than the energies' moved an energy of adsorption by up to 0.02 eV (1.3%), a wider cell (where the site was the same) by 0.03 eV (2.3%), and more held layers by 0.10 eV (7.1%), where the percentages are of those energies' mean size. By rev-vdW-DF2's static energies this ending would take up more Si even at the film's Si-poor limit, so a lone fragment here binds to a face that would probably be partly covered.", "method": "Plane-wave PAW DFT. rev-vdW-DF2 made the structures and vibrations, from starts that learned potentials proposed, and r²SCAN+rVV10, optB88-vdW and RPBE are single points on those structures. optB88-vdW is close kin to rev-vdW-DF2, so their agreement shows little, and RPBE has no dispersion, so it binds large fragments too weakly. A star marks what is adsorbed. Each fragment is alone in its cell on a clean face, where a film that grows is crowded and rough. Energies are electronic, with no zero-point energy unless they say so. The slab is Zr18Si36, with its lowest 30 atoms held, in a cell of 0.92 nm² by 22.5 Å, with a dipole correction. Its k-mesh is 2×2 shifted for structures and 3×3 for energies, which are extrapolated from a Gaussian smearing of 0.2 eV. Each energy had a search for lower electronic states. rev-vdW-DF2's also tested for a magnet, and the other methods have spin only where it found one. Free molecules and solids were relaxed in rev-vdW-DF2 too, in cells and meshes of their own, and each method has one cutoff for them and the slab. Atoms count as bonded within 1.22 times the sum of their covalent radii plus 0.1 Å, and hollows of different stacking aren't told apart. Wavenumbers are with the slab held still, so by the reduced mass the stretch of a bond to one of its atoms is too low, by up to about half where that atom is much the lighter.", "search": "The learned potential PET-MAD relaxed 32 starts, which were made by docking it at random sites. Another learned potential relaxed 48 more starts. DFT relaxed 2 of the proposed structures.", "known_errors": ["Against 9 binding energies of H, O and small molecules on Ru, Rh and Ir, derived from measurements, the mean absolute error was 0.33 eV (29% of the mean size) in rev-vdW-DF2, 0.49 (43%) in r²SCAN+rVV10, 0.33 (29%) in optB88-vdW and 0.29 (25%) in RPBE. In rev-vdW-DF2, all of them were too strong. RPBE's error is mostly that of NH₃ and two alkanes, which it binds too weakly or not at all. In rev-vdW-DF2, 7 differences between them of over 0.2 eV (0.61 on average) were 25% off, and 100% had the right sign. So rev-vdW-DF2 missed our pass mark (0.2 eV and 25%, with differences under 50% off and 85% right in sign). Trends between faces are barely tested. No measured case had a halogen, a precursor or a large ligand, or was on Mo or a compound.", "No measured case had B, Si, P, a bare cluster or a C–C scission, and the error in an energy of formation grows with each atom.", "A random 75 early fragments were searched again, about three times as hard and from another seed. In rev-vdW-DF2 that found a state over 0.1 eV lower (3% of a mean formation energy) in 6 of them, by at most 0.8 eV. The larger ones among them had had about 50 to 65 starts on PET-MAD, where later ones have 112."], "formation_energy_eV": {"reaction": "SiH4(g) → Si* + 2 H2(g)", "rev-vdW-DF2": -0.44, "r²SCAN+rVV10": -0.41, "optB88-vdW": -0.34, "RPBE": -0.23, "range": "0.21 eV, 59% of their mean size (0.10 eV without RPBE)", "signs": "agree"}, "in_rev-vdW-DF2": {"bonded": "Si to 2 Si and 2 Zr", "bonds_to_the_slab_Å": {"Si1–Si(s)": [2.29, 2.34], "Si1–Zr(s)": [3.04, 3.04]}, "bader_charge_e": -0.11, "work_function_eV": {"clean": 4.95, "with_it": 4.96}, "d_band_centre_of_the_bonded_atoms_when_clean_eV": 1.29, "largest_move_of_a_slab_atom_Å": 0.08, "wavenumbers_cm-1": "96 236 322", "poses_and_their_eV_above_it_on_the_structures_mesh": [["Si to 2 Si and 2 Zr", 0.0], ["Si to 3 Si and 3 Zr", 0.17]], "structure_Å": "Si1 0.00 0.00 1.08; Zr(s) -0.73 -1.76 -1.28; Zr(s) 1.36 1.35 -1.28; Si(s) -1.41 0.95 -0.45; Si(s) 1.76 -1.18 0.08"}, "run_times": ["a search for a fragment's poses with the learned potential PET-MAD (55 atoms): 63 s on 16 vCPUs (Intel Xeon).", "relaxations with a learned potential, and not DFT (55 atoms): 4 s on one shared H100.", "rev-vdW-DF2 relaxation of a slab, 3 runs (54 to 55 atoms): 18 to 92 s each on 16 vCPUs (AMD EPYC, Intel Xeon).", "rev-vdW-DF2 single point on a slab, with a search for lower electronic states, 3 runs (54 to 55 atoms): 11 to 236 s each on 16 vCPUs (AMD EPYC, Intel Xeon).", "r²SCAN+rVV10 single point on a slab, with a search for lower electronic states, 2 runs (54 to 55 atoms): 40 to 88 s each on 16 vCPUs (AMD EPYC, Intel Xeon).", "optB88-vdW single point on a slab, with a search for lower electronic states, 2 runs (54 to 55 atoms): 19 to 50 s each on 16 vCPUs (AMD EPYC, Intel Xeon).", "RPBE single point on a slab, with a search for lower electronic states, 2 runs (54 to 55 atoms): 12 to 14 s each on 16 vCPUs (AMD EPYC).", "rev-vdW-DF2 force constants of an adsorbate by finite differences in the DFT code (55 atoms): 68 s on 16 vCPUs (Intel Xeon)."]}